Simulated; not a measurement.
{"series": "Ions by the loss of X from HfHX, in the gas", "what_changes": "the ligand X", "about": "These values are gathered from the members' own records, and the series may have further members that aren't given here. A pair of members is compared in the methods that have both. The methods disagree on it if two put it in opposite orders, each by more than any stated margin, and it's otherwise too close to tell if one is within that margin. Signs are counted likewise. A percentage is null where the mean size is within the margin. Agreement between methods doesn't show that they're right.", "quantities": [{"quantity": "the threshold at 0 K of dissociative attachment, with the electron on what is lost, in eV", "methods_and_checks": ["A threshold is the least energy that an electron has to bring for the parts at rest, with no barrier or resonance calculated, and a negative one means that the step gives out energy. Single points in PySCF, in a triple-zeta basis with diffuse functions (quadruple zeta for CCSD(T)), on ωB97X-D3(BJ) structures, with a shared spin–orbit shift and, unless the value is vertical, zero-point energy. A member may never have been made. Each ion has the lowest form that any start reached. Other isomers weren't searched for, and may lie lower. Thresholds of attachment aren't checked against measurements."], "members": [{"member": "e⁻ + HfCpH → HfH + Cp⁻ (X = Cp)", "note": "The methods disagree on the spin of HfCpH: the triplet is lower in r²SCAN-D4, by up to 0.05 eV. The relaxed HfCpH is taken as the singlet in every method. In ωB97M-V, HfCpH is a mixture of spins (⟨S²⟩ is 0.52, against 0.00 for a pure singlet), and no energy is corrected for that. Its own record has more doubts.", "ωB97M-V": 2.76, "PBE0-D3(BJ)": 2.89, "r²SCAN-D4": 2.86, "B2GP-PLYP-D3(BJ)": 2.86, "CCSD(T)": 2.69}, {"member": "e⁻ + HfH2 → HfH + H⁻ (X = H)", "note": "In ωB97M-V, HfH2 is a mixture of spins (⟨S²⟩ is 0.32, against 0.00 for a pure singlet), and no energy is corrected for that.", "ωB97M-V": 2.13, "PBE0-D3(BJ)": 2.33, "r²SCAN-D4": 2.3, "B2GP-PLYP-D3(BJ)": 2.31, "CCSD(T)": 2.11}, {"member": "e⁻ + HfHF → HfH + F⁻ (X = F)", "note": "In ωB97M-V, HfHF is a mixture of spins (⟨S²⟩ is 0.15, against 0.00 for a pure singlet), and no energy is corrected for that.", "ωB97M-V": 3.42, "PBE0-D3(BJ)": 3.53, "r²SCAN-D4": 3.62, "B2GP-PLYP-D3(BJ)": 3.41, "CCSD(T)": 3.43}, {"member": "e⁻ + HfHCl → HfH + Cl⁻ (X = Cl)", "note": "In ωB97M-V, HfHCl is a mixture of spins (⟨S²⟩ is 0.26, against 0.00 for a pure singlet), and no energy is corrected for that.", "ωB97M-V": 1.61, "PBE0-D3(BJ)": 1.73, "r²SCAN-D4": 1.75, "B2GP-PLYP-D3(BJ)": 1.7, "CCSD(T)": 1.6}, {"member": "e⁻ + HfH(NMe2) → HfH + NMe2⁻ (X = NMe2, dimethylamido)", "ωB97M-V": 3.55, "PBE0-D3(BJ)": 3.68, "r²SCAN-D4": 3.6, "B2GP-PLYP-D3(BJ)": 3.76, "CCSD(T)": 3.66}], "agreement": {"margin": 0.05, "all methods": {"on_each_member's_sign": {"agree": 5, "disagree": 0}, "on_each_pair's_order": {"agree": 9, "disagree": 0, "too_close_to_tell": 1}}, "PBE0-D3(BJ) against ωB97M-V": {"on_each_member's_sign": {"agree": 5, "disagree": 0}, "on_each_pair's_order": {"agree": 10, "disagree": 0}, "mean_difference": 0.138, "mean_absolute_difference_as_percent_of_the_mean_size": 5.1, "mean_absolute_difference_in_changes_between_members_as_percent_of_their_mean_size": 3.7}, "r²SCAN-D4 against ωB97M-V": {"on_each_member's_sign": {"agree": 5, "disagree": 0}, "on_each_pair's_order": {"agree": 9, "disagree": 0, "too_close_to_tell": 1}, "mean_difference": 0.132, "mean_absolute_difference_as_percent_of_the_mean_size": 4.9, "mean_absolute_difference_in_changes_between_members_as_percent_of_their_mean_size": 7.2}, "B2GP-PLYP-D3(BJ) against ωB97M-V": {"on_each_member's_sign": {"agree": 5, "disagree": 0}, "on_each_pair's_order": {"agree": 10, "disagree": 0}, "mean_difference": 0.114, "mean_absolute_difference_as_percent_of_the_mean_size": 4.4, "mean_absolute_difference_in_changes_between_members_as_percent_of_their_mean_size": 10.3}, "CCSD(T) against ωB97M-V": {"on_each_member's_sign": {"agree": 5, "disagree": 0}, "on_each_pair's_order": {"agree": 10, "disagree": 0}, "mean_difference": 0.004, "mean_absolute_difference_as_percent_of_the_mean_size": 1.6, "mean_absolute_difference_in_changes_between_members_as_percent_of_their_mean_size": 7.5}}}, {"quantity": "the threshold at 0 K of dissociative ionisation, in eV", "methods_and_checks": ["A threshold is the least energy that an electron has to bring for the parts at rest, with no barrier or resonance calculated, and a negative one means that the step gives out energy. Single points in PySCF, in a triple-zeta basis with diffuse functions (quadruple zeta for CCSD(T)), on ωB97X-D3(BJ) structures, with a shared spin–orbit shift and, unless the value is vertical, zero-point energy. A member may never have been made. Each ion has the lowest form that any start reached. Other isomers weren't searched for, and may lie lower. The check that follows covers only the members that are marked as within it. On 16 measured thresholds of dissociative ionisation (of halomethanes, three hydrides and three carbonyls), ωB97M-V is off by a mean of 0.25 eV (2.1%), which passes the limit of 3% that was set beforehand, as do its trends."], "members": [{"member": "e⁻ + HfCpH → HfH⁺ + Cp + 2 e⁻ (X = Cp)", "note": "The methods disagree on the spin of HfCpH: the triplet is lower in r²SCAN-D4, by up to 0.05 eV. The relaxed HfCpH is taken as the singlet in every method. In ωB97M-V, HfCpH is a mixture of spins (⟨S²⟩ is 0.52, against 0.00 for a pure singlet), and no energy is corrected for that. Its own record has more doubts.", "ωB97M-V": 11.31, "PBE0-D3(BJ)": 11.37, "r²SCAN-D4": 11.33, "B2GP-PLYP-D3(BJ)": 11.44, "CCSD(T)": 11.36}, {"member": "e⁻ + HfH2 → HfH⁺ + H + 2 e⁻ (X = H)", "note": "In ωB97M-V, HfH2 is a mixture of spins (⟨S²⟩ is 0.32, against 0.00 for a pure singlet), and no energy is corrected for that. In ωB97M-V, HfH⁺ is a mixture of spins (⟨S²⟩ is 0.50, against 0.00 for a pure singlet), and no energy is corrected for that.", "ωB97M-V": 9.66, "PBE0-D3(BJ)": 9.66, "r²SCAN-D4": 9.76, "B2GP-PLYP-D3(BJ)": 9.56, "CCSD(T)": 9.69}, {"member": "e⁻ + HfHF → HfH⁺ + F + 2 e⁻ (X = F)", "note": "In ωB97M-V, HfHF is a mixture of spins (⟨S²⟩ is 0.15, against 0.00 for a pure singlet), and no energy is corrected for that. In ωB97M-V, HfH⁺ is a mixture of spins (⟨S²⟩ is 0.50, against 0.00 for a pure singlet), and no energy is corrected for that.", "ωB97M-V": 13.53, "PBE0-D3(BJ)": 13.49, "r²SCAN-D4": 13.69, "B2GP-PLYP-D3(BJ)": 13.52, "CCSD(T)": 13.63}, {"member": "e⁻ + HfHCl → HfH⁺ + Cl + 2 e⁻ (X = Cl)", "note": "In ωB97M-V, HfHCl is a mixture of spins (⟨S²⟩ is 0.26, against 0.00 for a pure singlet), and no energy is corrected for that. In ωB97M-V, HfH⁺ is a mixture of spins (⟨S²⟩ is 0.50, against 0.00 for a pure singlet), and no energy is corrected for that.", "ωB97M-V": 11.97, "PBE0-D3(BJ)": 12.0, "r²SCAN-D4": 12.1, "B2GP-PLYP-D3(BJ)": 11.96, "CCSD(T)": 11.98}, {"member": "e⁻ + HfH(NMe2) → HfH⁺ + NMe2 + 2 e⁻ (X = NMe2, dimethylamido)", "note": "In ωB97M-V, HfH⁺ is a mixture of spins (⟨S²⟩ is 0.50, against 0.00 for a pure singlet), and no energy is corrected for that.", "ωB97M-V": 10.79, "PBE0-D3(BJ)": 10.82, "r²SCAN-D4": 10.78, "B2GP-PLYP-D3(BJ)": 10.98, "CCSD(T)": 11.03}], "agreement": {"margin": 0.05, "all methods": {"on_each_member's_sign": {"agree": 5, "disagree": 0}, "on_each_pair's_order": {"agree": 10, "disagree": 0}}, "PBE0-D3(BJ) against ωB97M-V": {"on_each_member's_sign": {"agree": 5, "disagree": 0}, "on_each_pair's_order": {"agree": 10, "disagree": 0}, "mean_difference": 0.016, "mean_absolute_difference_as_percent_of_the_mean_size": 0.3, "mean_absolute_difference_in_changes_between_members_as_percent_of_their_mean_size": 2.6}, "r²SCAN-D4 against ωB97M-V": {"on_each_member's_sign": {"agree": 5, "disagree": 0}, "on_each_pair's_order": {"agree": 10, "disagree": 0}, "mean_difference": 0.08, "mean_absolute_difference_as_percent_of_the_mean_size": 0.7, "mean_absolute_difference_in_changes_between_members_as_percent_of_their_mean_size": 5.0}, "B2GP-PLYP-D3(BJ) against ωB97M-V": {"on_each_member's_sign": {"agree": 5, "disagree": 0}, "on_each_pair's_order": {"agree": 10, "disagree": 0}, "mean_difference": 0.04, "mean_absolute_difference_as_percent_of_the_mean_size": 0.8, "mean_absolute_difference_in_changes_between_members_as_percent_of_their_mean_size": 8.1}, "CCSD(T) against ωB97M-V": {"on_each_member's_sign": {"agree": 5, "disagree": 0}, "on_each_pair's_order": {"agree": 10, "disagree": 0}, "mean_difference": 0.086, "mean_absolute_difference_as_percent_of_the_mean_size": 0.8, "mean_absolute_difference_in_changes_between_members_as_percent_of_their_mean_size": 5.9}}}, {"quantity": "the threshold at 0 K of dissociative attachment, with the electron on what remains, in eV", "methods_and_checks": ["A threshold is the least energy that an electron has to bring for the parts at rest, with no barrier or resonance calculated, and a negative one means that the step gives out energy. Single points in PySCF, in a triple-zeta basis with diffuse functions (quadruple zeta for CCSD(T)), on ωB97X-D3(BJ) structures, with a shared spin–orbit shift and, unless the value is vertical, zero-point energy. A member may never have been made. Each ion has the lowest form that any start reached. Other isomers weren't searched for, and may lie lower. Thresholds of attachment aren't checked against measurements."], "members": [{"member": "e⁻ + HfCpH → HfH⁻ + Cp (X = Cp)", "note": "The methods disagree on the spin of HfCpH: the triplet is lower in r²SCAN-D4, by up to 0.05 eV. The relaxed HfCpH is taken as the singlet in every method. In ωB97M-V, HfCpH is a mixture of spins (⟨S²⟩ is 0.52, against 0.00 for a pure singlet), and no energy is corrected for that. Its own record has more doubts.", "ωB97M-V": 4.32, "PBE0-D3(BJ)": 4.17, "r²SCAN-D4": 4.04, "B2GP-PLYP-D3(BJ)": 4.46, "CCSD(T)": 4.2}, {"member": "e⁻ + HfH2 → HfH⁻ + H (X = H)", "note": "In ωB97M-V, HfH2 is a mixture of spins (⟨S²⟩ is 0.32, against 0.00 for a pure singlet), and no energy is corrected for that.", "ωB97M-V": 2.67, "PBE0-D3(BJ)": 2.46, "r²SCAN-D4": 2.47, "B2GP-PLYP-D3(BJ)": 2.58, "CCSD(T)": 2.53}, {"member": "e⁻ + HfHF → HfH⁻ + F (X = F)", "note": "In ωB97M-V, HfHF is a mixture of spins (⟨S²⟩ is 0.15, against 0.00 for a pure singlet), and no energy is corrected for that.", "ωB97M-V": 6.54, "PBE0-D3(BJ)": 6.29, "r²SCAN-D4": 6.4, "B2GP-PLYP-D3(BJ)": 6.53, "CCSD(T)": 6.46}, {"member": "e⁻ + HfHCl → HfH⁻ + Cl (X = Cl)", "note": "In ωB97M-V, HfHCl is a mixture of spins (⟨S²⟩ is 0.26, against 0.00 for a pure singlet), and no energy is corrected for that.", "ωB97M-V": 4.98, "PBE0-D3(BJ)": 4.8, "r²SCAN-D4": 4.81, "B2GP-PLYP-D3(BJ)": 4.98, "CCSD(T)": 4.82}, {"member": "e⁻ + HfH(NMe2) → HfH⁻ + NMe2 (X = NMe2, dimethylamido)", "ωB97M-V": 3.8, "PBE0-D3(BJ)": 3.62, "r²SCAN-D4": 3.5, "B2GP-PLYP-D3(BJ)": 3.99, "CCSD(T)": 3.86}], "agreement": {"margin": 0.05, "all methods": {"on_each_member's_sign": {"agree": 5, "disagree": 0}, "on_each_pair's_order": {"agree": 10, "disagree": 0}}, "PBE0-D3(BJ) against ωB97M-V": {"on_each_member's_sign": {"agree": 5, "disagree": 0}, "on_each_pair's_order": {"agree": 10, "disagree": 0}, "mean_difference": -0.194, "mean_absolute_difference_as_percent_of_the_mean_size": 4.3, "mean_absolute_difference_in_changes_between_members_as_percent_of_their_mean_size": 2.6}, "r²SCAN-D4 against ωB97M-V": {"on_each_member's_sign": {"agree": 5, "disagree": 0}, "on_each_pair's_order": {"agree": 10, "disagree": 0}, "mean_difference": -0.218, "mean_absolute_difference_as_percent_of_the_mean_size": 4.9, "mean_absolute_difference_in_changes_between_members_as_percent_of_their_mean_size": 4.8}, "B2GP-PLYP-D3(BJ) against ωB97M-V": {"on_each_member's_sign": {"agree": 5, "disagree": 0}, "on_each_pair's_order": {"agree": 10, "disagree": 0}, "mean_difference": 0.046, "mean_absolute_difference_as_percent_of_the_mean_size": 1.9, "mean_absolute_difference_in_changes_between_members_as_percent_of_their_mean_size": 8.0}, "CCSD(T) against ωB97M-V": {"on_each_member's_sign": {"agree": 5, "disagree": 0}, "on_each_pair's_order": {"agree": 10, "disagree": 0}, "mean_difference": -0.088, "mean_absolute_difference_as_percent_of_the_mean_size": 2.5, "mean_absolute_difference_in_changes_between_members_as_percent_of_their_mean_size": 5.6}}}]}